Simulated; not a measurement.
{"formula": "Ba2GeTe2Se2", "space_group": "P2_1/m", "property": "point defect", "of": {"defect": "Se on Te's site", "site": ["Te", "2e", 0.6062, 0.25, 0.3955]}, "method": {"name": "HSE06 supercell at one k-point, with the atoms held where r²SCAN+rVV10 left them after a search in PBEsol, and corrected for its size", "program": "VASP 6.6.1, with our DFT code for the band gap and the permittivities, and pydefect 0.10.1 for the correction"}, "notes": ["Charges from +2 to −2 were calculated, in a supercell of 56 atoms whose images lie 12.3 Å apart. There, at one mean-value k-point, away from Γ, VASP relaxed 16 defect structures with PBEsol, and then, with r²SCAN+rVV10, the best at each charge that the defect held. A relaxation stops, often at its first step in the second functional, once it is predicted to gain under 4 meV more in the first or 8 meV in the second, and that gain is counted. One that runs out of steps may have up to 50 meV left. The size correction (after Kumagai and Oba) uses a static permittivity of 11.3 to 14.1 by axis. Of two sites it is on the one that is lowest at a charge of 0, by 0.02 eV in PBEsol. Its other charges were started only there, and on another site its levels may differ.", "An electron that might trap itself beside it wasn't sought. Only the nearest neighbours are listed, so longer bonds may be left out.", "The remaining notes are on the crystal's structure and ground state.", "Without spin–orbit coupling, a narrow gap in r²SCAN+rVV10 of a compound of Sb, Te, Hg or Tl can be too wide as well as too narrow.", "With spin–orbit coupling a gap in r²SCAN+rVV10 is usually too narrow, so it needn't be nearer the real one than the gap without."], "values": {"host_band_gap_eV": 1.55, "stable_charges": [0], "transition_levels": []}, "structure": {"cell": {"a": 7.429, "b": 7.211, "c": 9.296, "beta": 108.36}, "sites": [["Ba", "2e", 0.219, 0.25, 0.0546], ["Ba", "2e", 0.2292, 0.25, 0.5568], ["Ge", "2e", 0.7856, 0.25, 0.1989], ["Te", "2e", 0.6062, 0.25, 0.3955], ["Te", "2e", 0.6144, 0.25, 0.9112], ["Se", "4f", 0.0039, 0.0041, 0.7458]], "relaxed_in": "r²SCAN+rVV10", "starting_structure": "a calculated one from the Materials Project"}, "ground_state": {"method": "r²SCAN+rVV10", "program": "our DFT code", "energy_above_hull_meV_per_atom": 0, "magnetic_order": "none"}, "notes_on_the_results": {"notes": ["VASP then ran HSE06 on two of the defect's structures and on the perfect cell, with the atoms held. Those are the states that were stable in r²SCAN or might become so, and the hybrid hasn't tested any other charge. The valence-band top is the perfect cell's highest level, moved by r²SCAN's step from its k-point to the true top, and the gap of 1.6 eV is HSE06's by our DFT code. These values leave out spin–orbit coupling, which narrows the ground state's gap by 0.11 eV.", "The defect is neutral at every Fermi level, with no level found in the gap. No positive state was found to be stable in the gap. No negative state was found to be stable in the gap (though the crossing (0/−2) lies only 0.15 eV inside the conduction band).", "Counting from the valence-band top, the study from r²SCAN+rVV10's energies, in the same gap, has no level in the gap.", "At a charge of 0, it has 1 Ge at 2.36 Å and 2 Ba at 3.33 to 3.55 Å, where Te had 1 Ge at 2.58 Å and 2 Ba at 3.56 Å."], "on_the_method": {"known_error": "This sort of defect wasn't checked systematically, but donors' levels deeper than 0.1 eV were 0.3 eV from measured ones on average, and anion vacancies' 0.5 eV."}}, "run_times": {"this_property": ["Our DFT code, r²SCAN single point (14 atoms, 24 k-points): 16 s on 4 vCPUs (AMD EPYC).", "Our DFT code, r²SCAN single point (14 atoms, 90 k-points): 15 s on 16 vCPUs (AMD EPYC).", "Our DFT code, r²SCAN single point with band energies (14 atoms, 24 k-points, bands at 75 k-points): 16 s on 16 vCPUs (AMD EPYC).", "Our DFT code, r²SCAN single point with band energies (14 atoms, 24 k-points, bands at 22 k-points): 26 s on 4 vCPUs (AMD EPYC).", "Our DFT code, HSE06 single point with band energies (14 atoms, 36 k-points, bands at 3 k-points): 3.2 min on 32 vCPUs (AMD EPYC).", "Our DFT code, r²SCAN single point with band energies (14 atoms, 40 k-points, bands at 4 k-points): 19 s on 4 vCPUs (AMD EPYC).", "Our DFT code, r²SCAN DFPT Γ-point phonons, permittivity and Born charges with their ground state (14 atoms, 60 k-points, further k-points of its own for the field's response): 3.7 min on 16 vCPUs (AMD EPYC).", "pydefect, finite-size charge corrections, 18 runs: 2 to 4 s each on 4 vCPUs, summing to 43 s.", "Its runs, timed or not, include those on the perfect crystal, and the semilocal search for the defect's structures."]}}